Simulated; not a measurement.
{"formula": "Cu5Si2", "space_group": "Cmcm", "property": "relaxed structure and formation energy", "method": {"name": "r²SCAN", "program": "dft", "known_error": "On alloys and other crystals with few anions or none in our tests, it missed measured formation enthalpies by 0.05 eV per atom and volumes by 1.5% on average. Its competing phases and elements may have used any of our builds. Put on one zero, their energies agreed within 0.13 meV per atom in nine of ten, but about one magnetic run in fifty ended in another state."}, "notes": ["A learned potential took the relaxation's first steps, and DFT finished it. No distortion of lower symmetry was looked for, except any that an order of spins or orbitals brings, so the crystal may be unstable against one.", "The hull is built from a list of measured and predicted phases of these elements, in the same method. Most of those were relaxed by a learned potential and then loosely by DFT, which in a few left the potential's cell as it was.", "In our tests the cohesive energies of 22 transition metals missed by 0.4 eV per atom on average, and a compound carries its elements' errors in proportion.", "The states at the Fermi level are averaged over about 0.1 eV.", "A label such as Cu1 counts that element's sites, in the structure's order.", "The formation energy is relative to fcc Cu and diamond Si.", "Our list of phases has no other structure of this formula, so none was compared."], "structure": {"cell": {"a": 3.613, "b": 26.936, "c": 3.593}, "sites": [["Cu", "4c", 0, 0.034, 0.25], ["Cu", "4c", 0, 0.2499, 0.25], ["Cu", "4c", 0, 0.466, 0.25], ["Cu", "4c", 0, 0.6013, 0.25], ["Cu", "4c", 0, 0.818, 0.25], ["Si", "4c", 0, 0.6874, 0.25], ["Si", "4c", 0, 0.9049, 0.25]], "relaxed_in": "r²SCAN", "before_relaxation": {"source": "a calculated one from the Alexandria database", "space_group": "Cmcm", "cell": {"a": 3.648, "b": 27.276, "c": 3.623}, "sites": [["Cu", "4c", 0, 0.0342, 0.25], ["Cu", "4c", 0, 0.2498, 0.25], ["Cu", "4c", 0, 0.4656, 0.25], ["Cu", "4c", 0, 0.6024, 0.25], ["Cu", "4c", 0, 0.8183, 0.25], ["Si", "4c", 0, 0.6876, 0.25], ["Si", "4c", 0, 0.9044, 0.25]]}}, "values": {"formation_energy_eV_per_atom": 0.045, "energy_above_hull_meV_per_atom": 117, "cohesive_energy_eV_per_atom": 4.07, "band_gap_eV": 0.0, "states_at_fermi_level_per_eV_per_atom": 0.33, "unenhanced_sommerfeld_coefficient_mJ_per_K2_per_mol_of_atoms": 0.77, "density_g_per_cm3": 7.1, "volume_Å3_per_atom": 12.49, "magnetic_order": "none", "dimensions_of_bonding": 3, "is_polar": false, "nearest_neighbours_Å": {"Cu–Si": 2.32}, "neighbours": {"Cu1 and Cu3": "2 Si at 2.44 Å and 10 Cu at 2.55 to 2.57 Å [cuboctahedron]", "Cu2": "4 Si at 2.47 Å and 8 Cu (4 at 2.55, 2 at 2.56 and 2 at 2.57 Å) [cuboctahedron]", "Cu4 and Cu5": "5 Si at 2.32 to 2.55 Å and 4 Cu at 2.55 to 2.57 Å", "Si1 and Si2": "9 Cu at 2.32 to 2.55 Å"}, "shortest_distances_of_other_pairs_Å": {"Si–Si": 3.56}, "lowest_mixture_of_other_formulas": [{"formula": "Cu4Si", "space_group": "P2_13", "share_of_atoms": 0.893, "formation_energy_eV_per_atom": -0.081, "structure_is_from": "our own calculations"}, {"formula": "Si", "share_of_atoms": 0.107}], "energy_above_that_mixture_meV_per_atom": 117}, "notes_on_the_results": {"notes": ["No lower state came from starting with parallel spins."]}, "run_times": {"relaxation_and_ground_state": ["The learned potential PET-MAD, first guess at the structure, which DFT may not use (14 atoms): 9 s on 4 vCPUs (Intel Xeon).", "r²SCAN single point, 4 runs (14 atoms): from 9 s (200 k-points, light settings) to 39 s (200 k-points, spin-polarised, light settings) on 4 vCPUs, summing to 87 s.", "r²SCAN single point (14 atoms, 630 k-points): 17 s on 16 vCPUs (AMD EPYC).", "r²SCAN relaxation, 2 runs (14 atoms, 6 steps): 48 s (200 k-points) and 84 s (630 k-points) on 4 vCPUs (Intel Xeon 6975P-C).", "r²SCAN single point with band energies (14 atoms, 256 k-points, bands at 230 k-points): 44 s on 4 vCPUs (Intel Xeon 6975P-C).", "Together these used 23 vCPU-minutes."]}}